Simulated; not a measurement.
{"formula": "SrCaRh2Si2", "space_group": "P4mm", "property": "orbital make-up of the electronic states", "method": {"name": "r²SCAN, with Löwdin's projections of the states", "program": "our DFT code", "known_error": "In our tests on 61 crystals, our DFT code and VASP agreed within 0.05 eV on a centre and 1 point on a share nine times in ten, but another choice of orbitals often changes a share by 10 to 60% of itself, and typically moves a centre by 0.1 eV, or by 0.3 for an early metal's d and 0.7 for a metal's p."}, "notes": ["Our DFT code projects the states on free atoms' orbitals, made orthogonal by Löwdin's method, and our own script averages over energy, so counts and shares are approximate.", "A shell's centre is the mean energy of the middle 80% of its filled states, over all its element's atoms, and its marks are the means around their 10% and 90% points. Its count includes its share of the bonds, so a formally empty shell has one too.", "Energies are from the Fermi level, and states are counted down to −12 eV, or −17 for Si 3p. A shell may have gaps between its marks, so its centre is a mean and needn't be a level. Weight in a distant band can pull a mark far out, and the centre too.", "Densities of states are of both spins, and are converged to about 5%, except beside narrow peaks and in dips. Those at the Fermi level are averaged over about 0.1 eV, so beside a steep edge they take in its tail.", "The rest of the states lies in shells that aren't named, such as most elements' outer s, or in no orbital, as between the atoms. Most metals' empty p shells aren't projected on, so their neighbours' counts and shares take in part of that weight.", "The empty d shells of Sr and Ca are projected on for the shares, and not for the counts.", "The d shells of Sr and Ca are wide enough to take in part of the neighbours' states, so their weight at the Fermi level can be too high."], "structure": {"cell": {"a": 4.074, "c": 8.057}, "sites": [["Sr", "1a", 0, 0, 0], ["Ca", "1b", 0.5, 0.5, 0.3701], ["Rh", "2c", 0.5, 0, 0.6657], ["Si", "1a", 0, 0, 0.5096], ["Si", "1b", 0.5, 0.5, 0.8187]], "relaxed_in": "r²SCAN", "starting_structure": "a calculated one from the Open Quantum Materials Database"}, "values": {"filled_shells": {"Rh 4d": {"electrons_per_atom": 8.5, "centre_eV": -3.33, "lower_mark_eV": -5.5, "upper_mark_eV": -1.6}, "Si 3p": {"electrons_per_atom": 3.1, "centre_eV": -3.19, "lower_mark_eV": -5.2, "upper_mark_eV": -0.7}}, "states_at_the_fermi_level_per_eV_per_atom": 0.45, "mean_states_per_eV_per_atom_in_ranges_from_the_fermi_level": {"−1.5 to 0 eV": 0.41, "−0.3 to 0 eV": 0.6, "0 to 0.3 eV": 0.37, "0 to 1.5 eV": 0.61}, "shares_at_the_fermi_level_percent": {"Sr 4d": 24, "Si 3p": 21, "Rh 4d": 18, "Ca 3d": 17, "the rest": 20}, "states_at_the_fermi_level_per_eV_per_atom_of_its_element": {"Sr 4d": 0.64, "Ca 3d": 0.46, "Rh 4d": 0.25, "Si 3p": 0.29}}, "ground_state": {"method": "r²SCAN", "program": "our DFT code", "energy_above_hull_meV_per_atom": 19, "magnetic_order": "none"}, "notes_on_the_results": {"notes": ["Within 1.5 eV of the Fermi level the density of states, per eV and atom and averaged over about 0.1 eV, is highest (1.08) at +0.80 eV. Within 1.5 eV of the Fermi level it is lowest (0.22) at −0.75 eV."]}, "run_times": {"this_property": ["Our DFT code, r²SCAN single point with density of states, 2 runs (6 atoms, 405 k-points, 2,048-point k-mesh for the density of states): 43 to 60 s each on 4 vCPUs (AMD EPYC).", "Of these, the runs added for the analysis of the shells (methods run: r²SCAN) used 4.0 vCPU-minutes.", "Of these, the runs added for the analysis of the Fermi level (methods run: r²SCAN) used 2.9 vCPU-minutes.", "A calculation may also rest on runs that weren't added for it."]}}